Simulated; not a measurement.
{"formula": "MnPd3", "space_group": "I4/mmm", "property": "plasma frequency and Fermi velocity", "method": {"name": "r²SCAN", "program": "The DFT code and BoltzTraP2 26.3.1", "known_error": "In our tests on 28 metals, its plasma frequencies missed the measured ones by 13% in the median and were mostly too high, most of all in the magnets Fe and FeSn, at 1.7 and 2.6 times the measured."}, "notes": ["BoltzTraP2 interpolated the bands from 2736 irreducible k-points. The sums over the Fermi surface are at 300 K, without spin–orbit coupling. The plasma frequency is Drude's, unscreened. All electrons are taken to have one mean free path λ, which isn't calculated. Correlations that make electrons heavier are left out.", "These are the figures of the magnetic order that is given, and can change much with that order.", "The remaining notes are on the crystal's structure and ground state.", "A crystal with this formula and space group has been made, but this one began from another, predicted structure, and needn't have the same arrangement of atoms.", "r²SCAN can give a metal moments that are too large, or that the real one lacks, and can choose the wrong order."], "values": {"plasma_frequency_eV": 4.1, "rms_fermi_velocity_1e5_m_per_s": 3.86, "resistivity_times_mean_free_path_1e-16_ohm_m2": 14.1, "lowest_plasma_frequency_eV": 4.09, "highest_plasma_frequency_eV": 4.13, "resistivity_times_mean_free_path_along_best_axis_1e-16_ohm_m2": 13.7, "resistivity_times_mean_free_path_along_worst_axis_1e-16_ohm_m2": 14.9}, "structure": {"cell": {"a": 3.909, "c": 7.81}, "sites": [["Mn", "2a", 0, 0, 0], ["Pd", "2b", 0, 0, 0.5], ["Pd", "4d", 0, 0.5, 0.25]], "relaxed_in": "r²SCAN", "starting_structure": "a calculated one from the Alexandria database"}, "ground_state": {"method": "r²SCAN", "program": "dft", "energy_above_hull_meV_per_atom": 15, "magnetic_order": "antiferromagnetic"}, "notes_on_the_results": {"notes": ["The plasma frequency is 4.09 eV in the ab plane and 4.13 along c, with a root mean square of 4.10. On their own k-mesh, these sums have 0.65 states per eV and atom at the Fermi level.", "The resistivity times λ is 13.7 × 10⁻¹⁶ Ω m² in the ab plane and 14.9 along c, with a harmonic mean of 14.1.", "The remaining notes are on the crystal's structure and ground state.", "The crystal lies 15 meV per atom above another structure of this formula, a measured one (COD 1523902) in space group I4/mmm too but with its atoms arranged differently."]}, "run_times": {"this_property": ["r²SCAN single point with band energies, 16 runs (8 atoms, 810 k-points, spin-polarised): from 14 s (bands at 72 k-points) to 30 s (bands at 320 k-points) on 16 vCPUs (AMD EPYC), summing to 5.2 min.", "BoltzTraP2, band interpolation and Boltzmann transport, 5 runs (8 atoms, 14 bands): from 11 s (72 irreducible k-points) to 91 s (2,736 irreducible k-points) on 4 vCPUs (AMD EPYC), summing to 2.7 min.", "Together these used 94 vCPU-minutes."]}}